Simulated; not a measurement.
{"formula": "MgNiPdZn", "space_group": "I-4m2", "property": "plasma frequency and Fermi velocity", "method": {"name": "r²SCAN", "program": "The DFT code and BoltzTraP2 26.3.1", "known_error": "In our tests on 28 metals, its plasma frequencies missed the measured ones by 13% in the median and were mostly too high, most of all in the magnets Fe and FeSn, at 1.7 and 2.6 times the measured."}, "notes": ["BoltzTraP2 interpolated the bands from 349 irreducible k-points. The sums over the Fermi surface are at 300 K, without spin–orbit coupling. The plasma frequency is Drude's, unscreened. All electrons are taken to have one mean free path λ, which isn't calculated. Correlations that make electrons heavier are left out."], "values": {"plasma_frequency_eV": 6.45, "rms_fermi_velocity_1e5_m_per_s": 9.5, "resistivity_times_mean_free_path_1e-16_ohm_m2": 11.4, "lowest_plasma_frequency_eV": 5.45, "highest_plasma_frequency_eV": 8.09, "resistivity_times_mean_free_path_along_best_axis_1e-16_ohm_m2": 7.23, "resistivity_times_mean_free_path_along_worst_axis_1e-16_ohm_m2": 16.1}, "structure": {"cell": {"a": 4.041, "c": 6.674}, "sites": [["Mg", "2a", 0, 0, 0], ["Ni", "2c", 0, 0.5, 0.25], ["Pd", "2d", 0, 0.5, 0.75], ["Zn", "2b", 0, 0, 0.5]], "relaxed_in": "r²SCAN", "starting_structure": "a calculated one from the Alexandria database"}, "ground_state": {"method": "r²SCAN", "program": "dft", "energy_above_hull_meV_per_atom": 90, "magnetic_order": "none"}, "notes_on_the_results": {"notes": ["The plasma frequency is 5.45 eV in the ab plane and 8.09 along c, with a root mean square of 6.45. On their own k-mesh, these sums have 0.24 states per eV and atom at the Fermi level.", "The resistivity times λ is 16.1 × 10⁻¹⁶ Ω m² in the ab plane and 7.23 along c, with a harmonic mean of 11.4."]}, "run_times": {"this_property": ["r²SCAN single point with band energies, 3 runs (4 atoms, 800 k-points): from 13 s (bands at 163 k-points) to 20 s (bands at 349 k-points) on 4 vCPUs (Intel Xeon), summing to 52 s.", "BoltzTraP2, band interpolation and Boltzmann transport, 2 runs (4 atoms, 4 bands): 10 s (163 irreducible k-points) and 10 s (349 irreducible k-points) on 4 vCPUs (AMD EPYC).", "Together these used 4.8 vCPU-minutes."]}}